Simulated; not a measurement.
{"formula": "LaMo6Se8", "space_group": "R-3", "property": "surface energy and work function", "of": {"face": "(1 1 -2 0)", "termination": "half a plane of Se, with half a plane of Se at 1.23 Å and Mo at 1.48 Å beneath it as cut"}, "method": {"name": "r²SCAN on a slab", "program": "dft", "known_error": "In our r²SCAN tests, work functions were 0.2 eV too low on average and up to 0.7 (37 faces of 16 crystals), and five elements' mean surface energies within 21% of measurement; compounds' are untested."}, "notes": ["The surface stress is rough: in our test on one face of a metal, it went from 0.8 to 1.9 N/m with the mesh and the thickness.", "The cut isn't flat, but goes round some atoms.", "The cut breaks 6.0 La–Se (3.18 Å) and 6.0 Mo–Se (2.78 Å) bonds per nm², for the two new faces together.", "The slab is bare and stoichiometric. A learned potential (PET-OMat) chose its cut and starting positions, from which r²SCAN relaxed it. A reconstruction may have been missed, and no other thickness was tried."], "caution": "Some of these results are doubtful; see the notes after them.", "values": {"surface_energy_J_per_m2": 0.48, "work_function_eV": 5.12, "tensile_surface_stress_averaged_over_directions_N_per_m": 0.9, "outer_atoms_move_out_from_slab_middle_A": {"Se": 0.05}}, "structure": {"cell": {"a": 9.575, "c": 12.071}, "sites": [["La", "3a", 0, 0, 0], ["Mo", "18f", 0.0149, 0.1671, 0.4086], ["Se", "6c", 0, 0, 0.2431], ["Se", "18f", 0.0001, 0.6285, 0.7491]], "relaxed_in": "r²SCAN", "starting_structure": "a calculated one from the Materials Project", "slab": {"atoms": 45, "thickness_A": 14.4, "surface_cell": {"a": 6.84, "b": 9.76, "gamma": 88.4}}}, "ground_state": {"method": "r²SCAN", "program": "dft", "energy_above_hull_meV_per_atom": 0, "magnetic_order": "ferromagnetic", "kind_of_order_is_decided_in_this_method": false}, "notes_on_the_results": {"notes": ["The slab loses the crystal's weak moments, of up to 0.06 μB, so its energy is counted from the crystal without them. A run can lose moments even where they would lower its energy, so a slab with moments may be lower.", "The remaining notes are on the crystal's structure and ground state.", "The magnetic order is undecided, since no order with opposed spins was tried. DFT often gives a metal weak moments that the real one lacks, so this one's may not be real.", "The ground state's Fermi level lies about 0.2 eV below a gap of about 0.9 eV, with 1 hole between them for every 15 atoms."]}, "run_times": {"this_property": ["The learned potential PET-OMat, first guess at the structure, which DFT may not use (15 atoms): 9 s on 4 vCPUs (AMD EPYC).", "The learned potential PET-OMat, screening and relaxations of candidate slabs, 3 runs (at most 96 atoms): from 1.8 min (1 face) to 7.8 min (15 faces) on 16 vCPUs (AMD EPYC), summing to 12 min.", "r²SCAN relaxation in a fixed cell, 5 runs (spin-polarised, cell with vacuum): from 3.3 min to 10 min (both of those: 45 atoms, 24 k-points, 6 steps) on 16 vCPUs (AMD EPYC), summing to 31 min.", "r²SCAN single point, 11 runs: from 60 s (15 atoms, 672 k-points) to 5.7 min (45 atoms, 48 k-points, spin-polarised, cell with vacuum) on 16 vCPUs (AMD EPYC), summing to 28 min.", "Together these used 19 vCPU-hours.", "These runs were for 3 cuts of its faces together."]}}